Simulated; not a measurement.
{"formula": "CaCo2Mn4O12", "space_group": "P1", "property": "refractive index and optical absorption", "method": {"name": "r²SCAN+U+rVV10 by independent particles, moved to HSE06's gap, without excitons, local fields, phonons or spin–orbit coupling", "program": "dft", "known_error": "In our test on pyrite, in which so large a shift was set by d levels, this method put the edge of absorption over 1 eV too high."}, "notes": ["In a magnet one shift for all transitions is crude, and those within an ion's own shell, which colour many such crystals, are missing. Local fields would lower the index and the absorption most for light polarised perpendicular to its layers. In our tests on four layered semiconductors, that index less the one within the layers was 0.2 to 0.6 too high, so a large birefringence may be half the real one, and a small one many times too small or of the wrong sign.", "The onsets share the error of HSE06's gap. In our tests on 44 magnetic insulators of 3d metals, HSE06 missed the measured gap, mostly an edge of absorption, by 0.7 eV on average, and was usually too wide.", "Coordinates of k are in the reciprocal axes of the conventional cell.", "The remaining notes are on the crystal's structure and ground state.", "In our tests on oxides, the gap in r²SCAN with a U missed measured ones by 0.5 eV on average, and was about as often too wide as too narrow.", "r²SCAN+U+rVV10 can choose the wrong magnetic order, or give one to a crystal that really has none."], "caution": "Some of these results are doubtful; see the notes after them.", "structure": {"cell": {"a": 4.897, "b": 4.9, "c": 10.028, "alpha": 80.64, "beta": 84.84, "gamma": 59.98}, "sites": [["Ca", "1a", 0.0059, 0.0043, -0.0018], ["Co", "1a", 0.3348, 0.7696, 0.7226], ["Co", "1a", 0.6769, 0.9152, 0.2735], ["Mn", "1a", 0.0118, 0.2484, 0.2783], ["Mn", "1a", 0.3464, 0.579, 0.2783], ["Mn", "1a", 0.6653, 0.1059, 0.718], ["Mn", "1a", 0.9998, 0.4408, 0.718], ["O", "1a", 0.0167, 0.615, 0.1722], ["O", "1a", 0.0092, 0.8842, 0.3704], ["O", "1a", 0.3359, 0.4685, 0.6253], ["O", "1a", 0.3278, 0.0742, 0.8239], ["O", "1a", 0.3399, 0.9478, 0.1716], ["O", "1a", 0.3424, 0.2174, 0.3709], ["O", "1a", 0.6695, 0.802, 0.6253], ["O", "1a", 0.6718, 0.3974, 0.8246], ["O", "1a", 0.6839, 0.2804, 0.1723], ["O", "1a", 0.6759, 0.5506, 0.3709], ["O", "1a", 1.0023, 0.1355, 0.6258], ["O", "1a", 0.9951, 0.7417, 0.824]], "relaxed_in": "r²SCAN+U+rVV10 (U = 2.3 eV on Co and 1.7 eV on Mn)", "starting_structure": "a calculated one from the Alexandria database"}, "values": {"refractive_index_at_long_wavelengths": 2.32, "electronic_permittivity": 5.38, "refractive_index_at_589_nm": 2.43, "refractive_index_at_589_nm_by_polarisation": {"perpendicular to the ab plane": 2.15, "nearly perpendicular to the bc plane": 2.56, "at 7° from b": 2.57}, "birefringence_at_long_wavelengths": 0.362, "birefringence_at_589_nm": 0.416, "abbe_number": 15, "onset_of_direct_absorption_at_1_per_μm_eV": 3.57, "onset_above_band_gap_eV": 0.27, "onset_of_direct_absorption_at_10_per_μm_eV": 3.87, "direct_absorption_at_589_nm_per_μm": 0, "efficiency_of_an_ideal_solar_cell_0.5_μm_thick_by_direct_absorption_percent": 0.9}, "ground_state": {"method": "r²SCAN+U+rVV10", "program": "dft", "energy_above_hull_meV_per_atom": 56, "magnetic_order": "ferromagnetic", "kind_of_order_is_decided_in_this_method": false}, "notes_on_the_results": {"notes": ["The shift to HSE06's gap, of 1.27 eV, is probably set by d or f levels. It would then be false for the other transitions, and this spectrum far from the real one.", "Every transition is moved up by 1.27 eV, which makes the least direct gap 3.55 eV, as in HSE06. The band gap in HSE06 is 3.30 eV, and without phonons nothing is absorbed between the two.", "The transition across r²SCAN+U+rVV10's least direct gap, at a point near k = (0.23, 0.04, 0), is forbidden or nearly so: its Kane energy 2|p|²/m is under 0.01 eV. The first transition at that point whose mean Kane energy is 1 eV or more lies 2.06 eV higher.", "The polarisations' onsets lie close together: their spread, from where one reaches 1 per μm to where all do, is 0.05 eV.", "Up to 11 eV, the mean ε₂, smoothed by 0.1 eV, has peaks of 7.8 at 4.7 eV, 8.6 at 5.7 eV and 7.9 at 6.5 eV.", "If this gap lies between the filled and the empty d levels of Co, HSE06 may overstate it, since in pyrite it sets such levels over 1 eV farther apart than GW does (Zhang and Jiang, 2021, Front. Chem. 9, 747972). The onsets would then be too high, and the index too low.", "The remaining notes are on the crystal's structure and ground state.", "The crystal's relaxation moved far from the starting structure.", "The magnetic order is undecided, since the lowest states are too close to rank with confidence."]}, "run_times": {"this_property": ["HSE06 single point with band energies (19 atoms, 50 k-points, bands at 16 k-points, spin-polarised): 2.5 min on 16 vCPUs (AMD EPYC).", "r²SCAN+U+rVV10 single point with independent-particle optics (19 atoms, 256 k-points, 178 bands, k·p interpolation between the k-points, spin-polarised): 5.4 min on 16 vCPUs (AMD EPYC).", "r²SCAN+U+rVV10 single point with independent-particle optics (19 atoms, 256 k-points, 1 k-point for the optics, 61 empty bands, spin-polarised): 6.2 min on 16 vCPUs (AMD EPYC).", "Together these used 3.8 vCPU-hours."]}}